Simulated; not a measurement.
{"material": "amorphous SiO₂/largely crystalline HfO₂ with an oxide layer of 75% Ta and 25% Ce", "family": "dipole layers between amorphous silica and largely crystalline hafnia", "design": {"dopant": "Ce", "codopant": "Ta", "share": 75}, "added_cations_1e14_per_cm2": {"Ce": 1.81, "Ta": 5.44}, "method": "Learned potentials made this structure. NEP89 quenched the two films, and PET-MAD relaxed them, and then, with every mass set to 25 u, melted the middle of the stack at 5000 K, held it at 3200 K for 4.5 ps, cooled it to 1400 K in 9 ps and then to 100 K, and relaxed it. r²SCAN at 500 eV (PAW, Γ point, dipole correction) then relaxed it for up to 12 steps, towards 0.12 eV/Å. Atoms tagged 0 stayed where the potentials put them, and those tagged 2 moved as one body. The undoped stacks' and crystalline oxides' values were calculated beforehand in the DFT code, with the same PAW files. A threshold shift is the vacuum step of a blank, which is the same stack with a layer of HfO₂, less this stack's.", "check_against_measurements": "This method missed its check: for six elements, differences between mean shifts were 0.32 V off, where 0.25 was allowed and predicting no change gives 0.44. That supports a large change's direction, and not its size. The other quantities are unchecked. No measured shift was compared for Ce.", "limits": "There is no silicon channel, gate metal or fixed charge, and the layer was put at the interface by hand. The potentials have no explicit long-range electrostatics. PET-MAD's energies favour large dipoles more than r²SCAN's do, so it probably exaggerates differences between layers. The slab's free faces can set its gap. The melt's height is fixed by an assumed volume for each oxide, which the added thickness mostly repeats.", "note": "This is one small glass. Its step scatters from glass to glass by 0.6 to 1.2 V, depending on the layer, so only the mean of many is a prediction. A state's shares are as the DFT code divides it among the atoms, and another division would give other shares.", "zero_of_the_shifts": "The blank only adds HfO₂ to HfO₂, which should shift nothing, yet its vacuum step lies 0.26 ± 0.05 V from that of the stack with no layer, for an unknown cause. So the zero of these shifts is unsure by about that much, and those from the blank were mostly more negative than the measured ones.", "threshold_shift_of_all_cells_V": {"mean": -0.377, "standard_error": 0.063, "cells": 125, "mean_from_the_stack_with_no_layer": -0.113}, "r2SCAN": {"vacuum_step_hafnia_less_silica_eV": -1.359, "slab_gap_eV": 1.282, "highest_filled_state_shares": {"Si": 0.0, "O": 0.94, "Hf": 0.06, "Ta": 0.0, "Ce": 0.0}, "lowest_empty_state_shares": {"Si": 0.0, "O": 0.04, "Hf": 0.0, "Ta": 0.0, "Ce": 0.95}, "threshold_shift_V": -0.257, "largest_force_left_eV_per_angstrom": 0.114, "dopants": {"Ce": {"effective_coordination_number": 5.76, "oxygen_bond_angstrom": 2.276, "share_of_its_oxygens_on_Si": 0.23, "share_of_its_oxygens_on_Hf": 0.46}, "Ta": {"effective_coordination_number": 5.06, "oxygen_bond_angstrom": 1.93, "share_of_its_oxygens_on_Si": 0.38, "share_of_its_oxygens_on_Hf": 0.35}}, "Si_O_Si_bridges": 43, "oxygens_on_one_Si": 11, "O_O_bonds": 0}, "structure_from_the_learned_potentials": {"cell_angstrom": [10.5, 10.5, 30.0], "elements": "Si O Si O O O O O O Si O O O O Si Si O Si O Si O O O O Si O Si Si O O Si O O Si Si Si O O O Si O Si O O O Si Si Si Si O O O O O O O O O O O Si Si O O Si O O Si O O O O Hf O O O O O O O O O O O Hf Hf Hf O Hf O O O O O Hf Hf O O Hf O Hf O O O Hf O O O O Hf Hf O O Hf O O O O Hf Hf O O Hf Hf O O Hf O O Hf O O O Hf Hf O O O Hf O Hf O Hf O O O O O Ta Ta O O O O O O O O O O Ta O O Ce O Ta O O Ta Ta Ce", "tags": "111010101100101011100001100001100000100110101101111001101110001000011100111121222112111212221112212122221211222122212111211211122111122112212222111111111111111111111111111", "positions_angstrom": [[5.801, 0.282, 13.292], [0.084, 0.705, 10.514], [2.65, 0.261, 14.004], [9.895, 1.526, 6.379], [5.627, 4.221, 12.044], [2.95, 8.216, 5.657], [2.602, 1.248, 15.296], [3.954, 6.67, 9.082], [10.246, 2.389, 12.172], [10.431, 0.63, 12.207], [7.539, 0.433, 5.61], [5.524, 9.154, 5.582], [2.0, 9.364, 14.487], [8.316, 4.594, 8.022], [6.99, 8.903, 11.073], [4.426, 3.384, 8.905], [0.906, 3.274, 14.255], [6.966, 5.299, 8.747], [3.53, 2.805, 12.8], [0.412, 2.685, 6.922], [1.203, 8.597, 7.568], [1.874, 0.763, 8.546], [1.94, 2.366, 6.505], [6.367, 6.722, 8.124], [9.94, 8.159, 11.429], [10.326, 4.081, 6.357], [7.068, 9.426, 6.052], [8.041, 10.284, 8.652], [0.317, 2.795, 8.551], [5.813, 8.302, 10.114], [4.903, 2.821, 11.915], [9.375, 7.399, 7.602], [2.1, 6.208, 7.151], [9.219, 7.242, 5.985], [4.06, 9.236, 6.311], [2.875, 1.327, 7.356], [1.452, 4.78, 12.176], [3.12, 4.274, 8.576], [8.546, 5.795, 5.66], [6.741, 5.375, 11.914], [6.347, 9.54, 12.405], [1.636, 7.568, 6.378], [8.294, 7.958, 11.457], [5.764, 4.244, 8.551], [7.187, 5.535, 10.345], [4.452, 6.554, 13.394], [8.265, 1.59, 6.487], [5.156, 7.707, 8.738], [1.77, 6.236, 11.571], [4.542, 2.719, 10.36], [7.638, 10.129, 10.19], [0.289, 7.352, 5.452], [3.415, 0.221, 6.312], [0.467, 7.069, 12.084], [4.19, 0.08, 13.563], [9.588, 9.929, 8.316], [9.687, 3.434, 19.422], [1.875, 2.524, 10.604], [6.754, 0.461, 14.596], [7.849, 1.303, 8.066], [10.303, 8.498, 8.366], [2.657, 5.803, 8.626], [1.725, 6.063, 9.947], [7.112, 9.356, 7.684], [8.732, 4.411, 6.478], [4.313, 8.902, 7.862], [8.168, 8.371, 5.45], [0.969, 1.672, 9.557], [10.298, 9.493, 12.213], [10.414, 8.105, 9.895], [4.19, 2.051, 8.002], [7.878, 3.098, 5.986], [4.279, 9.591, 18.832], [2.437, 6.1, 18.816], [1.678, 8.911, 19.412], [7.653, 0.144, 16.936], [0.619, 4.214, 24.548], [4.058, 5.846, 20.881], [4.12, 4.214, 24.549], [0.62, 9.463, 24.549], [9.372, 1.805, 22.539], [4.397, 3.009, 20.116], [1.578, 0.83, 12.864], [7.62, 9.462, 24.548], [5.683, 4.708, 15.987], [3.883, 4.726, 19.173], [5.982, 7.142, 20.338], [4.121, 9.462, 24.549], [2.354, 7.301, 20.434], [5.871, 9.78, 22.729], [5.869, 1.807, 22.54], [9.371, 9.779, 22.728], [5.854, 0.441, 18.913], [6.541, 3.244, 14.99], [0.453, 4.973, 19.143], [2.369, 8.312, 24.12], [4.117, 7.022, 24.486], [0.738, 6.007, 20.819], [9.371, 3.063, 24.122], [4.116, 7.739, 14.464], [4.121, 5.648, 23.019], [7.622, 4.213, 24.55], [7.623, 7.021, 24.489], [4.122, 1.773, 24.496], [7.596, 9.642, 19.08], [2.37, 4.532, 22.73], [4.932, 1.482, 16.492], [2.008, 3.608, 19.568], [9.371, 4.527, 22.726], [5.871, 3.062, 24.122], [9.371, 8.312, 24.12], [7.436, 2.927, 20.382], [0.62, 7.021, 24.493], [4.122, 0.4, 23.023], [2.365, 7.058, 22.535], [4.048, 0.53, 20.837], [0.621, 1.772, 24.495], [0.907, 8.072, 16.67], [7.597, 4.559, 19.207], [0.259, 9.477, 18.06], [2.372, 1.81, 22.541], [6.887, 3.215, 17.639], [9.288, 1.743, 20.41], [2.37, 3.064, 24.124], [0.705, 1.081, 20.838], [9.011, 5.791, 18.624], [2.501, 1.848, 20.4], [5.872, 4.53, 22.731], [5.871, 7.056, 22.537], [5.869, 1.698, 20.478], [2.844, 1.024, 18.407], [7.127, 5.967, 16.309], [7.328, 5.65, 20.862], [7.622, 0.398, 23.022], [0.62, 5.649, 23.019], [9.744, 5.088, 15.028], [8.778, 8.596, 15.171], [7.62, 1.771, 24.491], [0.622, 0.4, 23.022], [9.435, 0.298, 19.037], [7.623, 5.647, 23.02], [9.374, 7.055, 22.537], [5.87, 8.313, 24.119], [2.372, 9.784, 22.732], [4.128, 3.881, 17.194], [3.213, 6.583, 12.272], [5.878, 6.645, 12.544], [7.466, 8.388, 20.548], [1.024, 4.702, 15.58], [6.826, 1.814, 16.366], [4.65, 5.291, 14.43], [9.388, 0.716, 13.582], [4.156, 8.324, 20.359], [1.671, 3.278, 16.735], [2.147, 6.146, 15.209], [5.9, 1.639, 12.39], [8.684, 2.082, 15.667], [8.019, 4.861, 12.761], [9.067, 8.468, 18.11], [5.75, 5.524, 18.805], [3.162, 2.111, 16.868], [7.619, 0.498, 20.862], [0.443, 5.486, 17.201], [8.887, 3.25, 13.854], [5.915, 8.439, 18.55], [8.909, 10.426, 15.315], [3.509, 8.863, 17.076], [10.434, 0.054, 16.36], [1.651, 2.979, 12.431], [2.58, 8.037, 15.681], [9.041, 6.812, 16.552]]}, "structure_after_r2SCAN": {"cell_angstrom": [10.5, 10.5, 30.0], "elements": "Si O Si O O O O O O Si O O O O Si Si O Si O Si O O O O Si O Si Si O O Si O O Si Si Si O O O Si O Si O O O Si Si Si Si O O O O O O O O O O O Si Si O O Si O O Si O O O O Hf O O O O O O O O O O O Hf Hf Hf O Hf O O O O O Hf Hf O O Hf O Hf O O O Hf O O O O Hf Hf O O Hf O O O O Hf Hf O O Hf Hf O O Hf O O Hf O O O Hf Hf O O O Hf O Hf O Hf O O O O O Ta Ta O O O O O O O O O O Ta O O Ce O Ta O O Ta Ta Ce", "tags": "111010101100101011100001100001100000100110101101111001101110001000011100111121222112111212221112212122221211222122212111211211122111122112212222111111111111111111111111111", "positions_angstrom": [[5.709, 0.27, 13.201], [0.019, 0.715, 10.459], [2.56, 0.216, 13.898], [9.895, 1.526, 6.379], [5.6, 4.241, 12.012], [2.95, 8.216, 5.657], [2.464, 1.198, 15.184], [3.954, 6.67, 9.082], [10.192, 2.407, 12.107], [10.368, 0.638, 12.14], [7.539, 0.433, 5.61], [5.524, 9.154, 5.582], [1.889, 9.316, 14.331], [8.316, 4.594, 8.022], [6.977, 8.897, 11.044], [4.426, 3.384, 8.905], [0.822, 3.221, 14.174], [6.956, 5.309, 8.717], [3.497, 2.826, 12.802], [0.412, 2.685, 6.922], [1.203, 8.597, 7.568], [1.874, 0.763, 8.546], [1.94, 2.366, 6.505], [6.35, 6.716, 8.067], [9.914, 8.153, 11.418], [10.326, 4.081, 6.357], [7.068, 9.426, 6.052], [8.041, 10.284, 8.652], [0.317, 2.795, 8.551], [5.822, 8.285, 10.078], [4.862, 2.846, 11.906], [9.375, 7.399, 7.602], [2.1, 6.208, 7.151], [9.219, 7.242, 5.985], [4.06, 9.236, 6.311], [2.875, 1.327, 7.356], [1.442, 4.783, 12.143], [3.12, 4.274, 8.576], [8.546, 5.795, 5.66], [6.684, 5.419, 11.868], [6.283, 9.531, 12.348], [1.636, 7.568, 6.378], [8.27, 7.952, 11.451], [5.764, 4.244, 8.551], [7.15, 5.58, 10.312], [4.399, 6.582, 13.356], [8.265, 1.59, 6.487], [5.153, 7.698, 8.713], [1.736, 6.248, 11.542], [4.501, 2.728, 10.359], [7.64, 10.13, 10.189], [0.289, 7.352, 5.452], [3.415, 0.221, 6.312], [0.43, 7.057, 12.081], [4.099, 0.061, 13.449], [9.588, 9.929, 8.316], [9.518, 3.408, 19.275], [1.864, 2.5, 10.58], [6.644, 0.455, 14.511], [7.849, 1.303, 8.066], [10.303, 8.498, 8.366], [2.657, 5.803, 8.626], [1.699, 6.075, 9.922], [7.112, 9.356, 7.684], [8.732, 4.411, 6.478], [4.313, 8.902, 7.862], [8.168, 8.371, 5.45], [0.949, 1.662, 9.535], [10.279, 9.499, 12.174], [10.404, 8.098, 9.891], [4.19, 2.051, 8.002], [7.878, 3.098, 5.986], [4.102, 9.581, 18.718], [2.285, 6.07, 18.644], [1.536, 8.886, 19.262], [7.555, 0.143, 16.804], [0.434, 4.163, 24.369], [3.886, 5.803, 20.707], [3.935, 4.163, 24.369], [0.435, 9.412, 24.37], [9.187, 1.754, 22.36], [4.219, 2.974, 19.976], [1.516, 0.83, 12.77], [7.435, 9.411, 24.369], [5.594, 4.675, 15.927], [3.716, 4.682, 19.018], [5.807, 7.111, 20.158], [3.936, 9.411, 24.37], [2.196, 7.254, 20.267], [5.686, 9.729, 22.55], [5.684, 1.756, 22.36], [9.186, 9.728, 22.549], [5.694, 0.425, 18.727], [6.406, 3.222, 14.865], [0.292, 4.935, 18.978], [2.184, 8.261, 23.94], [3.932, 6.971, 24.307], [0.57, 5.964, 20.643], [9.186, 3.012, 23.942], [4.046, 7.763, 14.419], [3.936, 5.596, 22.839], [7.438, 4.162, 24.37], [7.438, 6.97, 24.31], [3.937, 1.722, 24.317], [7.433, 9.595, 18.926], [2.185, 4.48, 22.551], [4.787, 1.464, 16.347], [1.841, 3.57, 19.405], [9.186, 4.476, 22.547], [5.686, 3.011, 23.943], [9.186, 8.26, 23.941], [7.262, 2.884, 20.181], [0.436, 6.97, 24.314], [3.937, 0.349, 22.844], [2.18, 7.007, 22.356], [3.876, 0.48, 20.65], [0.436, 1.721, 24.316], [0.742, 8.054, 16.519], [7.452, 4.536, 19.04], [0.113, 9.456, 17.922], [2.187, 1.759, 22.362], [6.711, 3.224, 17.466], [9.111, 1.704, 20.238], [2.186, 3.013, 23.944], [0.529, 1.045, 20.662], [8.87, 5.765, 18.448], [2.321, 1.817, 20.238], [5.687, 4.479, 22.552], [5.686, 7.004, 22.358], [5.698, 1.667, 20.303], [2.677, 0.99, 18.26], [7.054, 5.929, 16.172], [7.145, 5.606, 20.68], [7.437, 0.346, 22.842], [0.435, 5.598, 22.84], [9.656, 5.052, 14.885], [8.66, 8.618, 15.031], [7.436, 1.72, 24.312], [0.437, 0.349, 22.843], [9.279, 0.258, 18.881], [7.438, 5.596, 22.84], [9.189, 7.004, 22.358], [5.686, 8.261, 23.94], [2.187, 9.732, 22.553], [3.971, 3.848, 17.051], [3.178, 6.613, 12.221], [5.825, 6.677, 12.507], [7.304, 8.337, 20.385], [0.928, 4.68, 15.463], [6.672, 1.78, 16.222], [4.579, 5.311, 14.374], [9.262, 0.726, 13.454], [3.992, 8.281, 20.215], [1.522, 3.253, 16.634], [2.044, 6.128, 15.079], [5.846, 1.64, 12.334], [8.561, 2.075, 15.534], [7.966, 4.921, 12.713], [8.927, 8.434, 17.958], [5.581, 5.494, 18.601], [3.021, 2.084, 16.737], [7.441, 0.456, 20.685], [0.319, 5.488, 17.046], [8.802, 3.25, 13.73], [5.741, 8.417, 18.401], [8.814, 10.44, 15.204], [3.335, 8.868, 16.958], [10.346, 0.062, 16.233], [1.623, 2.979, 12.385], [2.449, 8.017, 15.564], [8.948, 6.804, 16.387]]}, "run_times": ["melt and quench of 2 cells with the learned potential PET-MAD, 64 runs (171 atoms): 2,213 to 5,624 s each on 4 vCPUs (AMD EPYC, Intel Xeon).", "r²SCAN relaxation, 128 runs (171 atoms): 453 to 12,162 s each on 16 vCPUs (AMD EPYC, Intel Xeon).", "HSE06 single point, 4 runs (171 atoms): 829 to 1,451 s each on 16 vCPUs (Intel Xeon)."]}